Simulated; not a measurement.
{"formula": "Sr4Sn3O10", "space_group": "I4/mmm", "property": "elastic stiffness", "method": {"name": "r²SCAN, from the stresses under strains of about 1% with the atoms relaxed, at 0 K", "program": "dft", "known_error": "In our tests of r²SCAN on semiconductors and insulators without moments, the bulk modulus was typically 6% from the measured one (167 crystals), and the shear modulus 4%, mostly too high (57)."}, "notes": ["The constants are the independent ones, in Voigt's notation, with x along a and y in the plane of a and b.", "The first three moduli are a polycrystal's, as Hill's means of Reuss's and Voigt's bounds, and they give the sound speeds and the Debye temperature. The hydrostatic bulk modulus is a single crystal's, in the limit of zero pressure. The minimum conductivity is Cahill's estimate of what vibrations alone would carry in the same solid fully disordered, at high temperature, and isn't the crystal's.", "An elastically stable crystal can still have unstable vibrations.", "The values leave out spin–orbit coupling.", "The remaining notes are on the crystal's structure and ground state.", "The gap in r²SCAN is typically 20 to 30% too narrow, by our tests."], "values": {"bulk_modulus_GPa": 147, "shear_modulus_GPa": 86.9, "young_modulus_GPa": 218, "poisson_ratio": 0.25, "elastically_stable": true, "elastic_constants_GPa": {"C11": 283, "C12": 70.7, "C13": 84.7, "C33": 277, "C44": 78.3, "C66": 80.3}, "density_g_per_cm3": 6.06, "hydrostatic_bulk_modulus_GPa": 147, "bulk_modulus_bounds_GPa": [147, 147], "shear_modulus_bounds_GPa": [86.3, 87.5], "universal_anisotropy_index": 0.07, "bulk_over_shear_modulus": 1.69, "young_moduli_along_x_y_z_GPa": [249, 249, 236], "linear_compressibilities_along_x_y_z_per_TPa": [2.3, 2.3, 2.21], "longitudinal_sound_speed_km_per_s": 6.59, "transverse_sound_speed_km_per_s": 3.79, "mean_sound_speed_km_per_s": 4.21, "debye_temperature_K": 520, "minimum_lattice_thermal_conductivity_W_per_m_K": 1.4}, "structure": {"cell": {"a": 4.063, "c": 28.777}, "sites": [["Sr", "4e", 0, 0, 0.2963], ["Sr", "4e", 0, 0, 0.4304], ["Sn", "2a", 0, 0, 0], ["Sn", "4e", 0, 0, 0.1416], ["O", "4c", 0, 0.5, 0], ["O", "4e", 0, 0, 0.0706], ["O", "4e", 0, 0, 0.2127], ["O", "8g", 0, 0.5, 0.14]], "relaxed_in": "r²SCAN", "starting_structure": "a calculated one from the Open Quantum Materials Database"}, "ground_state": {"method": "r²SCAN", "program": "dft", "energy_above_hull_meV_per_atom": 20, "magnetic_order": "none"}, "run_times": {"this_property": ["r²SCAN relaxation in a fixed cell for the elastic constants, 4 runs (17 atoms, 81 k-points): from 18 s (5 steps) to 56 s (6 steps) on 16 vCPUs (AMD EPYC), summing to 2.1 min.", "r²SCAN relaxation in a fixed cell for the elastic constants (17 atoms, 81 k-points, 3 steps): 16 s on 4 vCPUs (AMD EPYC).", "Together these used 35 vCPU-minutes."]}}